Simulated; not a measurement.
{"formula": "ScOF", "space_group": "P2_1/c", "property": "orbital make-up of the electronic states", "method": {"name": "r²SCAN, with Löwdin's projections of the states", "program": "our DFT code", "known_error": "In our tests on 61 crystals, our DFT code and VASP agreed within 0.05 eV on a centre and 1 point on a share nine times in ten, but another choice of orbitals often changes a share by 10 to 60% of itself, and typically moves a centre by 0.1 eV, or by 0.3 for an early metal's d and 0.7 for a metal's p."}, "notes": ["Our DFT code projects the states on free atoms' orbitals, made orthogonal by Löwdin's method, and our own script averages over energy, so counts and shares are approximate.", "A shell's centre is the mean energy of the middle 80% of its filled states, over all its element's atoms, and its marks are the means around their 10% and 90% points. Its count includes its share of the bonds, so a formally empty shell has one too.", "What a shell has below the lowest energy that is counted, as in the 2s bands of N, O and F, is left out, so its count can be short.", "Energies are from the valence-band top, and states are counted down to −12 eV. A shell may have gaps between its marks, so its centre is a mean and needn't be a level. Weight in a distant band can pull a mark far out, and the centre too.", "The shares of the highest filled and the lowest empty state are means over any states that are degenerate with them. Those within 0.3 eV can differ, since a flatter band nearby can outweigh that state.", "The rest of the states lies in shells that aren't named, such as most elements' outer s, or in no orbital, as between the atoms. Most metals' empty p shells aren't projected on, so their neighbours' counts and shares take in part of that weight.", "The d shell of Sc is wide enough to take in part of the neighbours' states, so its weight in the filled states can be too high.", "The remaining notes are on the crystal's structure and ground state.", "The gap in r²SCAN is typically 20 to 30% too narrow, by our tests."], "values": {"filled_shells": {"Sc 3d": {"electrons_per_atom": 1.1, "centre_eV": -2.54, "lower_mark_eV": -4.7, "upper_mark_eV": -0.9}, "O 2p": {"electrons_per_atom": 4.9, "centre_eV": -1.51, "lower_mark_eV": -2.7, "upper_mark_eV": -0.3}, "F 2p": {"electrons_per_atom": 5.6, "centre_eV": -4.09, "lower_mark_eV": -5.0, "upper_mark_eV": -2.8}}, "shares_within_0.3_eV_of_the_valence_band_top_percent": {"O 2p": 91, "Sc 3d": 6, "F 2p": 2, "the rest": 2}, "shares_within_0.3_eV_of_the_conduction_band_bottom_percent": {"Sc 3d": 93, "O 2p": 3, "F 2p": 2, "the rest": 2}, "shares_of_the_highest_filled_state_percent": {"O 2p": 93, "Sc 3d": 4, "F 2p": 2, "the rest": 1}, "shares_of_the_lowest_empty_state_percent": {"Sc 3d": 91, "O 2p": 5, "F 2p": 2, "the rest": 3}}, "structure": {"cell": {"a": 5.267, "b": 4.923, "c": 5.695, "beta": 91.49}, "sites": [["Sc", "4e", 0.2169, 0.0096, 0.325], ["O", "4e", 0.0785, 0.2277, 0.595], ["F", "4e", 0.4266, 0.7225, 0.1176]], "relaxed_in": "r²SCAN", "starting_structure": "a calculated one from the Materials Project"}, "ground_state": {"method": "r²SCAN", "program": "our DFT code", "energy_above_hull_meV_per_atom": 70, "magnetic_order": "none"}, "notes_on_the_results": {"notes": ["The remaining notes are on the crystal's structure and ground state.", "The crystal lies 70 meV per atom above another structure of this formula, one from the Materials Project in space group P2_1/c too but with its atoms arranged differently."]}, "run_times": {"this_property": ["Our DFT code, r²SCAN single point with density of states (12 atoms, 5×5×5 k-mesh, 1,210-point k-mesh for the density of states): 17 s on 16 vCPUs (AMD EPYC)."]}}